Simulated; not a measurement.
{"formula": "TiSe2", "space_group": "P-3m1", "property": "relaxed structure and ground state", "method": {"name": "AM05", "program": "VASP 6.6.1", "in_general": "The crystal is relaxed with density functional theory in VASP, a plane-wave PAW code, using AM05, a GGA functional, with spin. DFT starts from a learned potential's guess (PET-MAD or PET-OMat) where that lies near the starting structure, and from the starting structure too where the guess goes far. A few collinear magnetic orders are tried wherever a moment survives, and the relaxation keeps the starting symmetry unless such an order lowers it. All this is at 0 K, for perfectly ordered crystals, without zero-point energy, spin–orbit coupling, a Hubbard U or long-range dispersion forces. VASP gives the energies, forces and stresses, and our own optimiser moves the atoms and the cell, with the stress corrected for the finite cutoff."}, "values": {"volume_Å3_per_atom": 22.04, "density_g_per_cm3": 5.17, "formation_energy_eV_per_atom": -1.116, "band_gap_eV": 0.0, "magnetic_order": "none"}, "structure": {"cell": {"a": 3.47, "c": 6.338}, "sites": [["Ti", "1a", 0, 0, 0], ["Se", "2d", "1/3", "2/3", 0.2445]], "relaxed_in": "AM05", "starting_structure": "a measured one from the Crystallography Open Database", "before_relaxation": {"space_group": "P-3m1", "cell": {"a": 3.548, "c": 5.998}, "sites": [["Ti", "1a", 0, 0, 0], ["Se", "2d", "1/3", "2/3", 0.25]]}}, "measured": ["Measured at an unlisted temperature: a = 3.548 Å and c = 5.998 Å (Angewandte Chemie (German Edition) 60, 68, 1948; COD 1537860). The relaxed volume is 1.1% larger. In the measured cell, the relaxed fractional coordinates put every atom within 0.04 Å of its measured place."], "notes_on_the_results": {"notes": ["Relaxed TiSe₂: space group P-3m1, 3 atoms in the primitive cell, 22.04 Å³ per atom, 5.17 g/cm³", "Neighbours: Ti has 6 Se at 2.53 Å [TiSe₆ octahedron, angles 86 to 94°]. Se has 3 Ti at 2.53 Å. The shortest Ti–Ti distance is 3.47 Å.", "The strongest bonds, judged by their lengths, form layers, and the shortest contact between those is Se–Se at 3.81 Å.", "Formation energy: −1.116 eV per atom, from ω-Ti (space group P6/mmm; AM05 puts this form 16 meV per atom lower than hcp Ti) and trigonal Se (space group P3_121).", "Magnetism: no moments. No lower state came from starting with parallel spins.", "Band gap (AM05): none, so it is a metal. The density of states at the Fermi level, averaged over about 0.1 eV, is 0.31 per eV per atom."]}, "run_times": {"this_calculation": ["VASP, AM05 single point, 3 runs (3 atoms, light settings): from 13 s (405 k-points) to 23 s (405 k-points, spin-polarised) on 16 vCPUs, summing to 50 s.", "The learned potential PET-OMat, finite-difference Hessian to precondition DFT's relaxation, 2 runs (3 atoms): 12 s each on 4 vCPUs (AMD EPYC).", "VASP, AM05 relaxation, 2 runs (3 atoms): 81 s (1,944 k-points, 3 steps) and 84 s (375 k-points, 6 steps) on 16 vCPUs (Intel Xeon).", "VASP, AM05 single point with band energies (3 atoms, 726 k-points, bands at 202 k-points): 38 s on 16 vCPUs (Intel Xeon).", "Together these used 69 vCPU-minutes."]}}